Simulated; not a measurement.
{"formula": "Ba6Ge2Br3Cl", "space_group": "C2/m", "property": "electric field gradients and quadrupole couplings", "method": {"name": "r²SCAN+rVV10", "program": "dft", "known_error": "In our tests on 74 crystals, 83 quadrupole couplings of various elements lay typically 10% from the measured ones, and within 25% four times in five, though small ones can be far off."}, "notes": ["The gradients are for atoms at rest. Vzz is the tensor's principal value of largest size. A coupling is the size of eQVzz/h, for the isotope's tabulated quadrupole moment Q (Stone, IAEA, INDC(NDS)-0833, 2021). A site's number counts its element's sites in the structure's order."], "caution": "Some of these results are doubtful; see the notes after them.", "structure": {"cell": {"a": 20.831, "b": 4.789, "c": 9.431, "beta": 103.88}, "sites": [["Ba", "4i", 0.1686, 0, 0.596], ["Ba", "4i", 0.1735, 0, 0.0614], ["Ba", "4i", 0.4908, 0, 0.2556], ["Ge", "4i", 0.3403, 0, 0.1862], ["Br", "2a", 0, 0, 0], ["Br", "4i", 0.3396, 0, 0.6763], ["Cl", "2c", 0, 0, 0.5]], "relaxed_in": "r²SCAN+rVV10", "starting_structure": "a calculated one from the Alexandria database"}, "values": {"sites": {"Ba1": {"Vzz_1e21_V_per_m2": 10.7, "asymmetry": 0.81, "isotope": "137Ba", "quadrupole_coupling_size_MHz": 61.0, "highest_NQR_line_MHz": 33.7}, "Ba2": {"Vzz_1e21_V_per_m2": 6.94, "asymmetry": 0.41, "isotope": "137Ba", "quadrupole_coupling_size_MHz": 39.6, "highest_NQR_line_MHz": 20.3}, "Ba3": {"Vzz_1e21_V_per_m2": -12.0, "asymmetry": 0.02, "isotope": "137Ba", "quadrupole_coupling_size_MHz": 68.6, "highest_NQR_line_MHz": 34.3}, "Ge": {"Vzz_1e21_V_per_m2": 1.62, "asymmetry": 0.21, "isotope": "73Ge", "quadrupole_coupling_size_MHz": 7.67, "highest_NQR_line_MHz": 1.27}, "Br1": {"Vzz_1e21_V_per_m2": -5.24, "asymmetry": 0.29, "isotope": "79Br", "quadrupole_coupling_size_MHz": 39.1, "highest_NQR_line_MHz": 19.8}, "Br2": {"Vzz_1e21_V_per_m2": -3.73, "asymmetry": 0.06, "isotope": "79Br", "quadrupole_coupling_size_MHz": 27.9, "highest_NQR_line_MHz": 13.9}, "Cl": {"Vzz_1e21_V_per_m2": -2.26, "asymmetry": 0.33, "Vzz_axis": "at 70° to its shortest bond (to Ba)", "isotope": "35Cl", "quadrupole_coupling_size_MHz": 4.46, "highest_NQR_line_MHz": 2.27}}}, "ground_state": {"method": "r²SCAN+rVV10", "program": "dft", "energy_above_hull_meV_per_atom": 49, "magnetic_order": "none"}, "notes_on_the_results": {"notes": ["By Löwdin's projections, Cl's p orbital along the axis of Vzz holds 1.83 electrons, and the two across it 1.82 each on average. These counts move charge from anions to cations, so they compare only between sites with like neighbours, and to about 0.03 electron. In our tests an imbalance of under 0.2 electron followed the gradient poorly.", "At Ba1, Ba2, Ba3, Ge, Br1 and Br2, a coarser mesh of k-points may change the gradient by up to a quarter, or by 0.04 × 10²¹ V/m² where it is small.", "Where the asymmetry is near 1, Vzz's sign and axis say little.", "The remaining notes are on the crystal's structure and ground state.", "The ground state's bands, in r²SCAN+rVV10, touch or overlap only slightly, and that functional can close a real gap."]}, "run_times": {"this_property": ["r²SCAN+rVV10 single point with electric field gradients, 2 runs (12 atoms): 24 s (240 k-points) and 37 s (441 k-points) on 16 vCPUs (Intel Xeon).", "r²SCAN+rVV10 single point (12 atoms, 240 k-points): 34 s on 16 vCPUs (Intel Xeon).", "Together these used 25 vCPU-minutes."]}}